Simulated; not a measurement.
{"formula": "CsKTl2Cl8", "space_group": "I-4", "property": "effective masses", "method": {"name": "r²SCAN+rVV10 without spin–orbit coupling or phonons, as the bare bands' conductivity masses, averaged over each edge's carriers at 300 K", "program": "The DFT code and BoltzTraP2 26.3.1", "known_error": "We have no test on bands as narrow as its holes', whose masses depend strongly on the functional, and whose real carriers often hop as small polarons, while in our tests the electrons' masses of 12 semiconductors were 8% off HSE06's."}, "notes": ["A carrier's mass is the harmonic mean over directions.", "The distance to the next band is the least at one k-point, among the states within 0.1 eV of the edge.", "Spin–orbit coupling on its heavy atoms can change the masses markedly.", "Spin–orbit coupling splits a degenerate valence top, and can make the holes' density-of-states mass lighter.", "The remaining notes are on the crystal's structure and ground state.", "The gap of a halide in r²SCAN+rVV10 is typically 25 to 35% too narrow, by our tests."], "structure": {"cell": {"a": 7.12, "c": 15.314}, "sites": [["Cs", "2a", 0, 0, 0], ["K", "2c", 0, 0.5, 0.25], ["Tl", "2b", 0, 0, 0.5], ["Tl", "2d", 0, 0.5, 0.75], ["Cl", "8g", 0.1553, 0.2374, 0.4084], ["Cl", "8g", 0.1797, 0.733, 0.8337]], "relaxed_in": "r²SCAN+rVV10", "starting_structure": "a calculated one from the Alexandria database"}, "values": {"electron_mass_mₑ": 0.86, "electron_masses_by_direction_mₑ": {"in the ab plane": 0.81, "along c": 0.97}, "electron_density_of_states_mass_mₑ": 0.8, "effective_density_of_conduction_states_at_300_K_per_cm3": 1.8e+19, "conduction_bottom_at": "Γ", "distance_to_the_next_conduction_band_eV": 0.58, "hole_mass_mₑ": 11, "hole_masses_by_direction_mₑ": {"in the ab plane": 8.9, "along c": 26}, "hole_density_of_states_mass_mₑ": 16, "effective_density_of_valence_states_at_300_K_per_cm3": 1.6e+21, "valence_top_at": "Γ", "distance_to_the_next_valence_band_eV": 0.0}, "ground_state": {"method": "r²SCAN+rVV10", "program": "dft", "energy_above_hull_meV_per_atom": 32, "magnetic_order": "none"}, "notes_on_the_results": {"notes": ["Two bands meet at the valence top, to within 5 meV."]}, "run_times": {"this_property": ["r²SCAN+rVV10 single point with band energies, 2 runs (12 atoms, 32 k-points): 5 s (bands at 1 k-point) and 15 s (bands at 24 k-points) on 4 vCPUs (AMD EPYC).", "r²SCAN+rVV10 single point with band energies, 4 runs (12 atoms, 32 k-points): from 11 s (bands at 54 k-points) to 56 s (bands at 149 k-points) on 16 vCPUs (Intel Xeon), summing to 2.1 min.", "BoltzTraP2, band interpolation and Boltzmann transport (12 atoms, 10 bands, 203 irreducible k-points): 7 s on 4 vCPUs (Intel Xeon).", "Together these used 36 vCPU-minutes."]}}